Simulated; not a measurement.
{"material": "amorphous SiO₂/largely crystalline HfO₂ with an oxide layer of Ca", "family": "dipole layers between amorphous silica and largely crystalline hafnia", "design": {"dopant": "Ca", "codopant": null, "share": 50}, "added_cations_1e14_per_cm2": {"Ca": 7.26}, "method": "Learned potentials made this structure. NEP89 quenched the two films, and PET-MAD relaxed them, and then, with every mass set to 25 u, melted the middle of the stack at 5000 K, held it at 3200 K for 4.5 ps, cooled it to 1400 K in 9 ps and then to 100 K, and relaxed it. r²SCAN at 500 eV (PAW, Γ point, dipole correction) then relaxed it for up to 12 steps, towards 0.12 eV/Å. Atoms tagged 0 stayed where the potentials put them, and those tagged 2 moved as one body. The undoped stacks' and crystalline oxides' values were calculated beforehand in the DFT code, with the same PAW files. A threshold shift is the vacuum step of a blank, which is the same stack with a layer of HfO₂, less this stack's.", "check_against_measurements": "This method missed its check: for six elements, differences between mean shifts were 0.32 V off, where 0.25 was allowed and predicting no change gives 0.44. That supports a large change's direction, and not its size. The other quantities are unchecked. No measured shift was compared for Ca.", "limits": "There is no silicon channel, gate metal or fixed charge, and the layer was put at the interface by hand. The potentials have no explicit long-range electrostatics. PET-MAD's energies favour large dipoles more than r²SCAN's do, so it probably exaggerates differences between layers. The slab's free faces can set its gap. The melt's height is fixed by an assumed volume for each oxide, which the added thickness mostly repeats.", "note": "This is one small glass. Its step scatters from glass to glass by 0.6 to 1.2 V, depending on the layer, so only the mean of many is a prediction. A state's shares are as the DFT code divides it among the atoms, and another division would give other shares.", "zero_of_the_shifts": "The blank only adds HfO₂ to HfO₂, which should shift nothing, yet its vacuum step lies 0.26 ± 0.05 V from that of the stack with no layer, for an unknown cause. So the zero of these shifts is unsure by about that much, and those from the blank were mostly more negative than the measured ones.", "threshold_shift_of_all_cells_V": {"mean": -0.842, "standard_error": 0.079, "cells": 128, "mean_from_the_stack_with_no_layer": -0.578}, "r2SCAN": {"vacuum_step_hafnia_less_silica_eV": -1.04, "slab_gap_eV": 4.22, "highest_filled_state_shares": {"O": 0.94, "Si": 0.0, "Hf": 0.04, "Ca": 0.01}, "lowest_empty_state_shares": {"O": 0.42, "Si": 0.01, "Hf": 0.56, "Ca": 0.01}, "threshold_shift_V": -0.382, "largest_force_left_eV_per_angstrom": 0.073, "dopants": {"Ca": {"effective_coordination_number": 4.97, "oxygen_bond_angstrom": 2.341, "share_of_its_oxygens_on_Si": 0.48, "share_of_its_oxygens_on_Hf": 0.65}}, "Si_O_Si_bridges": 41, "oxygens_on_one_Si": 14, "O_O_bonds": 0}, "structure_from_the_learned_potentials": {"cell_angstrom": [10.5, 10.5, 29.0], "elements": "O O Si O O O O O O Si Si O Si Si Si O O O Si O O O Si O O O Si Si O O Si O O O Si O Si O O Si O O O O O Si O Si O Si Si O O Si Si Si O O O O O Si O O O O Si Si O O O O Hf Hf O Hf O O Hf O Hf O O Hf Hf O Hf O Hf O O O O O O Hf O O O O O Hf O Hf O O Hf Hf O O Hf O O O O O O O O O Hf O O O O Hf O O Hf Hf Hf O O Hf O Hf Hf O O O O O Hf O O Ca O O O O Ca Ca O Ca Ca Ca Ca Ca O O", "tags": "1000010001111101010001000001111010010001110111011001110010010001001010101112121211112221212222111111221111212121222121221211221211112222222211221111111111111111", "positions_angstrom": [[5.228, 4.3, 10.386], [2.27, 1.735, 8.606], [4.449, 5.534, 6.409], [8.019, 7.15, 5.416], [8.524, 3.012, 6.641], [10.153, 4.641, 15.217], [5.318, 6.712, 5.668], [0.569, 9.319, 8.856], [6.514, 10.289, 7.906], [2.8, 0.953, 10.044], [1.003, 7.236, 12.502], [5.599, 8.729, 9.796], [0.201, 1.394, 11.887], [9.527, 9.402, 12.886], [6.81, 8.898, 8.724], [8.068, 3.433, 13.361], [5.598, 1.404, 6.043], [8.317, 9.04, 9.357], [6.651, 0.181, 6.308], [6.735, 7.722, 7.614], [9.37, 0.597, 8.06], [8.184, 8.555, 12.738], [8.494, 4.187, 7.753], [1.124, 5.967, 8.532], [9.398, 8.479, 7.107], [2.342, 7.92, 7.385], [1.857, 1.486, 7.018], [9.484, 3.911, 10.358], [3.795, 10.456, 11.057], [0.103, 6.491, 13.646], [6.783, 2.814, 14.197], [7.057, 4.287, 8.454], [3.138, 9.735, 13.951], [2.818, 5.676, 6.315], [5.484, 4.293, 8.798], [3.764, 3.94, 12.657], [4.62, 2.615, 6.541], [8.17, 0.663, 5.872], [8.886, 5.684, 7.337], [4.11, 8.889, 10.51], [2.516, 7.225, 13.032], [4.606, 7.513, 14.574], [1.88, 10.378, 6.787], [3.075, 7.552, 10.134], [10.127, 2.728, 11.15], [2.034, 6.273, 9.952], [4.791, 5.529, 8.004], [0.514, 6.03, 15.227], [4.615, 8.424, 12.108], [1.972, 9.331, 8.02], [1.638, 6.504, 7.065], [8.801, 5.112, 11.016], [0.396, 8.711, 12.328], [3.681, 8.298, 13.485], [9.27, 1.555, 6.737], [6.573, 7.714, 5.994], [0.879, 6.464, 11.092], [0.367, 1.914, 6.46], [4.869, 4.063, 5.809], [3.489, 2.313, 10.736], [4.868, 2.918, 8.143], [9.285, 6.987, 6.455], [3.149, 9.836, 9.012], [5.938, 4.042, 14.877], [9.59, 3.572, 8.781], [6.321, 9.27, 5.522], [3.779, 3.872, 11.064], [9.541, 9.507, 8.363], [1.417, 0.831, 11.009], [3.066, 2.214, 6.221], [2.723, 4.855, 10.297], [0.346, 6.641, 6.063], [9.628, 2.864, 14.664], [8.26, 4.063, 19.491], [1.355, 0.356, 17.764], [3.119, 0.605, 22.047], [3.117, 0.276, 19.952], [8.369, 9.696, 21.568], [4.594, 9.287, 19.353], [6.618, 7.291, 23.581], [3.346, 1.502, 17.427], [10.368, 1.873, 16.165], [9.91, 5.55, 19.961], [8.63, 8.596, 15.87], [10.119, 5.852, 22.058], [3.115, 4.478, 23.532], [8.372, 3.188, 23.154], [6.225, 3.736, 19.06], [4.87, 8.439, 23.152], [5.195, 2.277, 17.064], [1.37, 6.968, 21.766], [4.868, 1.723, 21.761], [4.869, 6.97, 21.763], [3.117, 9.729, 23.515], [9.786, 9.681, 14.497], [8.525, 9.342, 19.33], [2.912, 1.643, 15.559], [9.485, 0.324, 12.063], [5.97, 1.562, 13.592], [6.612, 10.032, 19.492], [10.117, 7.29, 23.581], [3.119, 5.852, 22.058], [2.704, 8.368, 18.974], [1.405, 4.286, 19.428], [0.527, 1.885, 13.422], [8.063, 2.395, 18.143], [6.618, 5.855, 22.055], [9.922, 1.522, 18.064], [10.123, 2.038, 23.574], [6.898, 5.882, 20.054], [8.369, 8.442, 23.153], [10.21, 3.081, 19.354], [8.374, 4.447, 21.575], [1.373, 1.722, 21.756], [1.364, 9.694, 21.568], [5.069, 7.445, 18.634], [6.621, 9.734, 23.524], [5.13, 5.266, 17.221], [4.874, 9.695, 21.569], [10.124, 4.48, 23.532], [1.392, 9.7, 19.431], [3.119, 2.035, 23.581], [10.316, 8.244, 19.232], [1.001, 5.545, 17.963], [4.865, 4.444, 21.575], [4.868, 3.188, 23.156], [6.887, 9.481, 15.627], [6.62, 4.481, 23.526], [5.131, 5.444, 19.294], [6.507, 3.695, 16.989], [9.726, 6.52, 18.188], [3.131, 5.521, 19.846], [8.368, 6.971, 21.764], [10.121, 0.603, 22.048], [6.619, 2.041, 23.577], [1.369, 8.438, 23.152], [6.619, 0.605, 22.049], [3.122, 7.288, 23.584], [10.118, 9.732, 23.523], [8.37, 1.722, 21.761], [8.86, 10.305, 17.572], [7.699, 2.378, 15.55], [1.372, 3.187, 23.154], [1.369, 4.443, 21.573], [2.08, 5.896, 15.456], [8.244, 6.079, 13.128], [2.51, 2.988, 18.49], [10.007, 0.315, 19.868], [4.475, 10.259, 17.655], [10.371, 7.183, 16.235], [3.669, 1.522, 13.276], [1.291, 0.19, 15.244], [8.319, 5.055, 17.756], [3.97, 5.229, 14.432], [2.836, 6.686, 17.536], [6.329, 9.688, 13.443], [5.982, 7.37, 16.45], [6.638, 0.556, 17.228], [8.139, 7.892, 17.846], [7.832, 6.99, 15.136]]}, "structure_after_r2SCAN": {"cell_angstrom": [10.5, 10.5, 29.0], "elements": "O O Si O O O O O O Si Si O Si Si Si O O O Si O O O Si O O O Si Si O O Si O O O Si O Si O O Si O O O O O Si O Si O Si Si O O Si Si Si O O O O O Si O O O O Si Si O O O O Hf Hf O Hf O O Hf O Hf O O Hf Hf O Hf O Hf O O O O O O Hf O O O O O Hf O Hf O O Hf Hf O O Hf O O O O O O O O O Hf O O O O Hf O O Hf Hf Hf O O Hf O Hf Hf O O O O O Hf O O Ca O O O O Ca Ca O Ca Ca Ca Ca Ca O O", "tags": "1000010001111101010001000001111010010001110111011001110010010001001010101112121211112221212222111111221111212121222121221211221211112222222211221111111111111111", "positions_angstrom": [[5.24, 4.261, 10.388], [2.27, 1.735, 8.606], [4.449, 5.534, 6.409], [8.019, 7.15, 5.416], [8.524, 3.012, 6.641], [10.114, 4.452, 14.987], [5.318, 6.712, 5.668], [0.569, 9.319, 8.856], [6.514, 10.289, 7.906], [2.839, 0.854, 9.99], [0.944, 7.125, 12.371], [5.606, 8.69, 9.791], [0.21, 1.275, 11.751], [9.481, 9.275, 12.65], [6.81, 8.898, 8.724], [8.139, 3.122, 13.064], [5.598, 1.404, 6.043], [8.316, 9.042, 9.353], [6.651, 0.181, 6.308], [6.735, 7.722, 7.614], [9.37, 0.597, 8.06], [8.136, 8.438, 12.481], [8.494, 4.187, 7.753], [1.124, 5.967, 8.532], [9.398, 8.479, 7.107], [2.342, 7.92, 7.385], [1.857, 1.486, 7.018], [9.513, 3.862, 10.354], [3.799, 10.327, 11.081], [0.006, 6.403, 13.487], [6.83, 2.585, 13.89], [7.057, 4.287, 8.454], [3.173, 9.537, 13.91], [2.818, 5.676, 6.315], [5.484, 4.293, 8.798], [3.672, 3.794, 12.576], [4.62, 2.615, 6.541], [8.17, 0.663, 5.872], [8.886, 5.684, 7.337], [4.126, 8.776, 10.536], [2.441, 7.139, 12.91], [4.512, 7.213, 14.503], [1.88, 10.378, 6.787], [3.075, 7.486, 10.085], [10.227, 2.685, 11.09], [2.07, 6.179, 9.913], [4.791, 5.529, 8.004], [0.464, 5.839, 15.003], [4.624, 8.233, 12.079], [1.972, 9.331, 8.02], [1.638, 6.504, 7.065], [8.795, 5.06, 10.965], [0.347, 8.586, 12.086], [3.658, 8.087, 13.44], [9.27, 1.555, 6.737], [6.573, 7.714, 5.994], [0.886, 6.273, 11.015], [0.367, 1.914, 6.46], [4.869, 4.063, 5.809], [3.59, 2.187, 10.649], [4.868, 2.918, 8.143], [9.285, 6.987, 6.455], [3.149, 9.836, 9.012], [6.017, 3.845, 14.548], [9.59, 3.572, 8.781], [6.321, 9.27, 5.522], [3.78, 3.761, 10.994], [9.541, 9.507, 8.363], [1.446, 0.723, 10.912], [3.066, 2.214, 6.221], [2.76, 4.745, 10.176], [0.346, 6.641, 6.063], [9.638, 2.66, 14.463], [8.221, 3.678, 19.179], [1.331, 0.014, 17.471], [3.094, 0.128, 21.739], [3.081, -0.133, 19.657], [8.343, 9.22, 21.26], [4.569, 8.948, 19.06], [6.592, 6.815, 23.273], [3.359, 1.199, 17.142], [10.33, 1.625, 15.939], [9.868, 5.148, 19.65], [8.618, 8.392, 15.653], [10.093, 5.376, 21.75], [3.089, 4.002, 23.224], [8.347, 2.711, 22.846], [6.174, 3.39, 18.695], [4.845, 7.963, 22.844], [5.174, 1.989, 16.695], [1.345, 6.492, 21.458], [4.842, 1.246, 21.453], [4.844, 6.494, 21.455], [3.091, 9.252, 23.207], [9.74, 9.49, 14.266], [8.49, 8.97, 19.058], [2.846, 1.448, 15.323], [9.468, 0.223, 11.855], [5.959, 1.37, 13.309], [6.588, 9.724, 19.263], [10.092, 6.814, 23.273], [3.094, 5.375, 21.75], [2.685, 8.033, 18.584], [1.367, 3.927, 19.121], [0.553, 1.674, 13.292], [8.037, 2.011, 17.888], [6.592, 5.378, 21.747], [9.912, 1.162, 17.805], [10.097, 1.561, 23.267], [6.884, 5.454, 19.744], [8.344, 7.966, 22.845], [10.196, 2.708, 19.065], [8.348, 3.97, 21.267], [1.348, 1.246, 21.448], [1.339, 9.217, 21.26], [5.063, 7.1, 18.398], [6.596, 9.258, 23.216], [5.06, 4.964, 16.89], [4.849, 9.218, 21.261], [10.098, 4.004, 23.224], [1.358, 9.309, 19.118], [3.093, 1.558, 23.273], [10.275, 7.861, 18.969], [0.957, 5.192, 17.66], [4.839, 3.968, 21.268], [4.843, 2.711, 22.848], [6.872, 9.248, 15.376], [6.594, 4.004, 23.218], [5.094, 5.092, 18.987], [6.496, 3.418, 16.663], [9.679, 6.167, 17.909], [3.096, 5.141, 19.541], [8.342, 6.495, 21.456], [10.095, 0.126, 21.74], [6.593, 1.564, 23.269], [1.344, 7.961, 22.845], [6.593, 0.129, 21.742], [3.096, 6.812, 23.276], [10.093, 9.256, 23.215], [8.345, 1.246, 21.454], [8.841, 9.944, 17.283], [7.694, 2.142, 15.272], [1.346, 2.71, 22.846], [1.344, 3.966, 21.265], [2.025, 5.67, 15.196], [8.141, 5.976, 12.936], [2.51, 2.642, 18.228], [9.986, -0.083, 19.576], [4.497, 9.959, 17.381], [10.353, 6.978, 16.037], [3.642, 1.349, 13.122], [1.26, -0.051, 15.029], [8.28, 4.688, 17.434], [3.984, 4.931, 14.405], [2.822, 6.324, 17.25], [6.302, 9.571, 13.219], [5.986, 7.131, 16.243], [6.626, 0.288, 16.999], [8.074, 7.55, 17.605], [7.812, 6.774, 14.936]]}, "run_times": ["melt and quench of 2 cells with the learned potential PET-MAD, 64 runs (160 atoms): 2,224 to 5,007 s each on 4 vCPUs (AMD EPYC, Intel Xeon).", "r²SCAN relaxation, 128 runs (160 atoms): 94 to 841 s each on 16 vCPUs (AMD EPYC, Intel Xeon).", "HSE06 single point, 4 runs (160 atoms): 440 to 697 s each on 16 vCPUs (AMD EPYC, Intel Xeon)."]}